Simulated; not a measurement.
{"formula": "Sr3Th2ZrP6", "space_group": "C2/m", "property": "band gap", "method": {"name": "HSE06, without phonons or spin–orbit coupling, but for the values that name the coupling", "program": "dft", "known_error": "In our tests on 27 semiconductors to which it gave under 1 eV, HSE06 missed the measured gap by 0.2 eV on average."}, "notes": ["The change that spin–orbit coupling makes to the gap is from HSE06 made self-consistent with it.", "In our tests on 16 gaps under 4 eV, HSE06 with the coupling was 0.2 eV narrower than measured on average, and it can be 1 eV narrower in an ionic crystal.", "Coordinates of k are in the reciprocal axes of the conventional cell."], "values": {"band_gap_eV": 0.5, "gap_type": "indirect", "valence_top_at": "Γ", "conduction_bottom_at": "zone-boundary point k = (0, 1, 0)", "least_direct_gap_eV": 1.0, "least_direct_gap_at": "zone-boundary point k = (0.5, 0.5, −0.5)", "band_gap_with_spin_orbit_eV": 0.44, "least_direct_gap_with_spin_orbit_eV": 0.89}, "structure": {"cell": {"a": 7.19, "b": 12.456, "c": 7.364, "beta": 109.05}, "sites": [["Sr", "2a", 0, 0, 0], ["Sr", "4g", 0, 0.3318, 0], ["Th", "4h", 0, 0.1664, 0.5], ["Zr", "2d", 0, 0.5, 0.5], ["P", "4i", 0.2558, 0, 0.7199], ["P", "8j", 0.2323, 0.341, 0.72]], "relaxed_in": "r²SCAN+rVV10", "starting_structure": "a calculated one from the Alexandria database"}, "ground_state": {"method": "r²SCAN+rVV10", "program": "dft", "energy_above_hull_meV_per_atom": 24, "band_gap_eV": 0.32, "band_gap_with_spin_orbit_eV": 0.27, "magnetic_order": "none"}, "run_times": {"this_property": ["HSE06 single point with band energies, 2 runs (12 atoms, bands at 2 k-points): 16 s (18 k-points) and 44 s (4×4×4 k-mesh) on 16 vCPUs (Intel Xeon).", "HSE06+SOC single point with band energies (12 atoms, 18 k-points, bands at 2 k-points): 1.9 min on 16 vCPUs (Intel Xeon).", "Together these used 46 vCPU-minutes."]}}